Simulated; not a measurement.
{"formula": "Ba8Sb4H2O", "space_group": "I4/mmm", "property": "relaxed structure and formation energy", "method": {"name": "r²SCAN+rVV10", "program": "dft", "known_error": "On compounds with a large volume per atom in our tests, it missed measured formation enthalpies by 0.06 eV per atom and volumes by 1.7% on average. Its competing phases and elements may have used any of our builds. Put on one zero, their energies agreed within 0.13 meV per atom in nine of ten, but about one magnetic run in fifty ended in another state."}, "notes": ["The values with spin–orbit coupling rest on a further run, with no atom moved. All the others leave it out.", "The hull is built from a list of measured and predicted phases of these elements, in the same method. Most of those were relaxed by a learned potential and then loosely by DFT, which in a few left the potential's cell as it was.", "A label such as Ba1 counts that element's sites, in the structure's order.", "The formation energy is relative to bcc Ba, rhombohedral Sb, O₂ molecules and H₂ molecules.", "Our list of phases has no other structure of this formula, so none was compared.", "Without spin–orbit coupling, a narrow gap in r²SCAN+rVV10 of a compound of Sb, Te, Hg or Tl can be too wide as well as too narrow.", "With spin–orbit coupling a gap in r²SCAN+rVV10 is usually too narrow, so it needn't be nearer the real one than the gap without."], "caution": "Some of these results are doubtful; see the notes after them.", "structure": {"cell": {"a": 5.182, "c": 37.761}, "sites": [["Ba", "4c", 0, 0.5, 0], ["Ba", "4d", 0, 0.5, 0.25], ["Ba", "4e", 0, 0, 0.0846], ["Ba", "4e", 0, 0, 0.3407], ["Sb", "4e", 0, 0, 0.1798], ["Sb", "4e", 0, 0, 0.433], ["O", "2a", 0, 0, 0], ["H", "4e", 0, 0, 0.2711]], "relaxed_in": "r²SCAN+rVV10", "before_relaxation": {"source": "a calculated one from the Materials Project", "space_group": "I4/mmm", "cell": {"a": 5.263, "c": 37.949}, "sites": [["Ba", "4c", 0, 0.5, 0], ["Ba", "4d", 0, 0.5, 0.25], ["Ba", "4e", 0, 0, 0.0851], ["Ba", "4e", 0, 0, 0.3407], ["Sb", "4e", 0, 0, 0.1801], ["Sb", "4e", 0, 0, 0.4329], ["O", "2a", 0, 0, 0], ["H", "4e", 0, 0, 0.2715]]}}, "values": {"formation_energy_eV_per_atom": -1.438, "energy_above_hull_meV_per_atom": 6, "cohesive_energy_eV_per_atom": 3.87, "band_gap_eV": 0.9, "gap_is_direct": true, "least_direct_gap_eV": 0.9, "density_g_per_cm3": 5.25, "volume_Å3_per_atom": 33.8, "magnetic_order": "none", "formation_energy_with_spin_orbit_eV_per_atom": -1.44, "band_gap_with_spin_orbit_eV": 0.72, "least_direct_gap_with_spin_orbit_eV": 0.72, "dimensions_of_bonding": 3, "is_polar": false, "nearest_neighbours_Å": {"Ba–O": 2.59, "Ba–H": 2.63, "Sb–H": 3.45, "Ba–Sb": 3.49}, "neighbours": {"Ba1": "2 O at 2.59 Å (180° apart) and 4 Sb at 3.62 Å", "Ba2": "4 H at 2.71 Å, 4 Ba at 3.66 Å and 4 Sb at 3.71 Å", "Ba3": "1 O at 3.19 Å and 5 Sb (1 at 3.60 and 4 at 3.72 Å)", "Ba4": "1 H at 2.63 Å and 5 Sb (1 at 3.49 and 4 at 3.75 Å)", "Sb1": "1 H at 3.45 Å and 9 Ba (1 at 3.60, 4 at 3.71 and 4 at 3.75 Å)", "Sb2": "9 Ba (1 at 3.49, 4 at 3.62 and 4 at 3.72 Å)", "O": "6 Ba (4 at 2.59 and 2 at 3.19 Å) [OBa₆ octahedron, uneven bonds]", "H": "5 Ba (1 at 2.63 and 4 at 2.71 Å) and 1 Sb at 3.45 Å [HBa₅ square pyramid]"}, "lowest_mixture_of_other_formulas": [{"formula": "Ba2SbH", "space_group": "P4/nmm", "share_of_atoms": 0.533, "formation_energy_eV_per_atom": -1.122, "structure_is_from": "Alexandria"}, {"formula": "Ba4Sb2O", "space_group": "I4mm", "share_of_atoms": 0.467, "formation_energy_eV_per_atom": -1.814, "structure_is_by_analogy": true}], "energy_above_that_mixture_meV_per_atom": 6}, "notes_on_the_results": {"notes": ["A learned potential took the relaxation's first steps, and DFT finished it. Its relaxation looked for no distortion of lower symmetry, except any that an order of spins or orbitals brings. A separate calculation of its harmonic phonons, in the same method, gave an imaginary mode. That may mean that the crystal would distort at 0 K. These values are for the structure as given.", "Through its 0 to 2 O and 0 to 4 H, each Ba shares edges with 0 to 4 Ba, and corners with 4 to 10 Ba (Ba–O/H–Ba 90 to 180°). That count leaves out Sb.", "The relaxed crystal is itself among the listed phases, one from the Materials Project, and the Materials Project or the COD lists a sample in its space group.", "No moments survive from a start with parallel spins.", "The band gap is direct, at the zone-boundary point k = (0, 0, 1). Here k is in the reciprocal axes of the conventional cell."]}, "run_times": {"relaxation_and_ground_state": ["r²SCAN+rVV10 single point, 3 runs (15 atoms): from 12 s (25 k-points) to 26 s (81 k-points) on 4 vCPUs (AMD EPYC), summing to 57 s.", "r²SCAN+rVV10 relaxation, 2 runs (15 atoms): 8 s (49 k-points, 2 steps) and 11 s (25 k-points, 4 steps) on 16 vCPUs (AMD EPYC).", "r²SCAN+rVV10 single point with band energies (15 atoms, 49 k-points, bands at 44 k-points): 10 s on 16 vCPUs (AMD EPYC).", "r²SCAN+rVV10 single point with band energies (15 atoms, 49 k-points, bands at 3 k-points): 15 s on 4 vCPUs (AMD EPYC).", "r²SCAN+rVV10+SOC single point with band energies, 2 runs (15 atoms, 25 k-points): 18 s (bands at 7 k-points) and 32 s (with a search for the band edges over many further k-points) on 16 vCPUs (AMD EPYC).", "Together these used 26 vCPU-minutes."]}}